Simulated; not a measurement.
{"formula": "Ni3S4", "space_group": "Fd-3m", "property": "relaxed structure and ground state", "method": {"name": "vdW-DF3-opt2", "program": "VASP 6.6.1", "in_general": "The crystal is relaxed with density functional theory in VASP, a plane-wave PAW code, using vdW-DF3-opt2, a nonlocal van der Waals functional, with spin. DFT starts from a learned potential's guess (PET-MAD or PET-OMat) where that lies near the starting structure, and from the starting structure too where the guess goes far. A few collinear magnetic orders are tried wherever a moment survives, and the relaxation keeps the starting symmetry unless such an order lowers it. All this is at 0 K, for perfectly ordered crystals, without zero-point energy, spin–orbit coupling or a Hubbard U. VASP gives the energies, forces and stresses, and our own optimiser moves the atoms and the cell, with the stress corrected for the finite cutoff."}, "structure": {"origin_choice": 2, "cell": {"a": 9.399}, "sites": [["Ni", "8a", 0.125, 0.125, 0.125], ["Ni", "16d", 0.5, 0.5, 0.5], ["S", "32e", 0.2584, 0.2584, 0.2584]], "relaxed_in": "vdW-DF3-opt2", "starting_structure": "a measured one from the Crystallography Open Database", "before_relaxation": {"space_group": "Fd-3m", "origin_choice": 2, "cell": {"a": 9.457}, "sites": [["Ni", "8a", 0.125, 0.125, 0.125], ["Ni", "16d", 0.5, 0.5, 0.5], ["S", "32e", 0.26, 0.26, 0.26]]}}, "values": {"volume_Å3_per_atom": 14.83, "density_g_per_cm3": 4.87, "formation_energy_eV_per_atom": -0.476, "band_gap_eV": 0.0, "magnetic_order": "none"}, "measured": ["Measured at an unlisted temperature: a = 9.457 Å (Arkiv for Mineralogi och Geologi 24, 1, 1947; COD 9009863). Cells that old were often given in kX units, and so may be 0.2% too short. The relaxed volume is 1.8% smaller. In the measured cell, the relaxed fractional coordinates put every atom within 0.03 Å of its measured place."], "notes_on_the_results": {"notes": ["Relaxed Ni₃S₄: space group Fd-3m, 14 atoms in the primitive cell, 14.83 Å³ per atom, 4.87 g/cm³", "Neighbours: Ni1 has 4 S at 2.17 Å [NiS₄ tetrahedron]. Ni2 has 6 S at 2.27 Å [NiS₆ octahedron, angles 86 to 94°]. S has 4 Ni (1 at 2.17 and 3 at 2.27 Å). The shortest Ni–Ni distance is 3.32 Å.", "Formation energy: −0.476 eV per atom, from ferromagnetic fcc Ni (space group Fm-3m) and orthorhombic S₈ (space group Fddd).", "Magnetism: no moments. No lower state came from starting with parallel or opposed spins.", "Band gap (vdW-DF3-opt2): none, so it is a metal. The density of states at the Fermi level, averaged over about 0.1 eV, is 0.64 per eV per atom."]}, "run_times": {"this_calculation": ["VASP, vdW-DF3-opt2 single point, 12 runs (14 atoms): from 52 s (128 k-points, light settings) to 3.7 min (5×5×5 k-mesh, spin-polarised, light settings) on 16 vCPUs, summing to 21 min.", "VASP, vdW-DF3-opt2 single point, 3 runs (28 atoms, 64 k-points, spin-polarised, light settings): 3.3 to 5.3 min each on 32 vCPUs, summing to 12 min.", "The learned potential PET-OMat, finite-difference Hessian to precondition DFT's relaxation (14 atoms): 10 s on 4 vCPUs (AMD EPYC).", "VASP, vdW-DF3-opt2 relaxation (14 atoms, 5×5×5 k-mesh, 3 steps): 3.0 min on 16 vCPUs (AMD EPYC).", "VASP, vdW-DF3-opt2 single point with band energies (14 atoms, 6×6×6 k-mesh, bands at 29 k-points): 3.4 min on 16 vCPUs (AMD EPYC).", "Together these used 14 vCPU-hours."]}}